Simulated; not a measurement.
{"formula": "Zr2InC", "space_group": "P6_3/mmc", "property": "the elastic constants, and the bulk, shear and Young's moduli", "method": {"name": "small strains, starting from the crystal as relaxed in vdW-DF2", "program": "VASP 6.6.1", "run_in": "vdW-DF2", "as_run": ["VASP strained the relaxed crystal, in vdW-DF2."], "in_general": "The cell is strained slightly along each independent direction, its atoms are relaxed, and the elastic constants are read from the stresses, in the ground state's own method and magnetic order. The moduli are Hill's means for a dense polycrystal at 0 K. They say how a perfect crystal gives at first, and nothing of when it yields or breaks. Our DFT code, VASP or ABINIT gives the forces and stresses, and our own scripts fit the constants to them. Outside our DFT code they also relax the atoms, and they correct VASP's stress for its cutoff."}, "notes": ["VASP strained the relaxed crystal, in vdW-DF2."], "values": {"bulk_modulus_in_GPa": 103, "shear_modulus_in_GPa": 71, "Young's_modulus_in_GPa": 173}, "structure": {"cell": {"a": 3.438, "c": 15.336}, "sites": [["Zr", "4f", "1/3", "2/3", 0.5815], ["In", "2c", "1/3", "2/3", 0.25], ["C", "2a", 0, 0, 0]], "relaxed_in": "vdW-DF2", "starting_structure": "a calculated one from the Materials Project"}, "notes_on_the_results": {"notes": ["Elastic constants in GPa (atoms relaxed under strains of about 2%, x along a and y in the plane of a and b): C₁₁ = 217, C₁₂ = 54.8, C₁₃ = 49.7, C₃₃ = 187, C₄₄ = 60.7.", "A polycrystal, by Hill's mean: bulk modulus 103 GPa, shear modulus 71.1 GPa, Young's modulus 173 GPa, Poisson's ratio 0.22."]}, "run_times": {"this_calculation": ["The learned potential PET-OMat, finite-difference Hessian to precondition DFT's relaxation, 4 runs (8 atoms): 10 to 12 s each on 4 vCPUs (AMD EPYC), summing to 45 s.", "VASP, vdW-DF2 relaxation in a fixed cell for the elastic constants, 4 runs (8 atoms, 2,000 k-points): from 11 min (3 steps) to 2.1 h (4 steps) on 16 vCPUs, summing to 4.5 h.", "Together these used 71 vCPU-hours."]}}